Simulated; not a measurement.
{"formula": "CuAgGa2", "space_group": "R3m", "property": "electric field gradients and quadrupole couplings", "method": {"name": "r²SCAN", "program": "dft", "known_error": "In our tests on 74 crystals, 83 quadrupole couplings of various elements lay typically 10% from the measured ones, and within 25% four times in five, though small ones can be far off."}, "notes": ["The gradients are for atoms at rest. Vzz is the tensor's principal value of largest size. A coupling is the size of eQVzz/h, for the isotope's tabulated quadrupole moment Q (Stone, IAEA, INDC(NDS)-0833, 2021). A site's number counts its element's sites in the structure's order."], "caution": "Some of these results are doubtful; see the notes after them.", "structure": {"cell": {"a": 2.898, "c": 25.354}, "sites": [["Cu", "3a", 0, 0, 0], ["Ag", "3a", 0, 0, 0.1653], ["Ga", "3a", 0, 0, 0.4097], ["Ga", "3a", 0, 0, 0.5891]], "relaxed_in": "r²SCAN", "starting_structure": "a calculated one from the Alexandria database"}, "values": {"sites": {"Cu": {"Vzz_1e21_V_per_m2": -0.76, "asymmetry": 0.0, "Vzz_axis": "along c", "isotope": "63Cu", "quadrupole_coupling_size_MHz": 4.03, "highest_NQR_line_MHz": 2.01}, "Ag": {"Vzz_1e21_V_per_m2": 1.49, "asymmetry": 0.0}, "Ga1": {"Vzz_1e21_V_per_m2": -5.88, "asymmetry": 0.0, "isotope": "69Ga", "quadrupole_coupling_size_MHz": 24.3, "highest_NQR_line_MHz": 12.2}, "Ga2": {"Vzz_1e21_V_per_m2": -5.29, "asymmetry": 0.0, "isotope": "69Ga", "quadrupole_coupling_size_MHz": 21.9, "highest_NQR_line_MHz": 10.9}}}, "ground_state": {"method": "r²SCAN", "program": "dft", "energy_above_hull_meV_per_atom": 111, "magnetic_order": "none"}, "notes_on_the_results": {"notes": ["By Löwdin's projections, Cu's d orbitals hold 9.72 electrons, and dxy + dx²−y² − (dxz + dyz)/2 − dz² is +0.04, with z along the axis of Vzz. These counts move charge from anions to cations, so they compare only between sites with like neighbours, and to about 0.03 electron. A positive imbalance makes Vzz more positive, but uneven p orbitals, which aren't counted, often outweigh it.", "At Ag, Ga1 and Ga2, a coarser mesh of k-points may change the gradient by up to a quarter, or by 0.04 × 10²¹ V/m² where it is small."]}, "run_times": {"this_property": ["r²SCAN single point with electric field gradients (4 atoms, 21,296 k-points): 37 s on 16 vCPUs (AMD EPYC).", "r²SCAN single point with electric field gradients (4 atoms, 6,272 k-points): 63 s on 4 vCPUs (Intel Xeon).", "r²SCAN single point (4 atoms, 4,624 k-points): 48 s on 4 vCPUs (AMD EPYC).", "Together these used 17 vCPU-minutes."]}}